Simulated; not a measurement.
{"formula": "Y6AgAl", "space_group": "I4/mmm", "property": "a calculation that gave no result", "of": {"calculation": "magnetocrystalline anisotropy", "settings": {"functional": "r2SCAN", "self-consistent": false}}, "method": {"name": "magnetocrystalline anisotropy, for the crystal as relaxed in r²SCAN", "program": "dft"}, "caution": "The crystal's structure or ground state is in some doubt; see the notes after the results.", "structure": {"cell": {"a": 5.261, "c": 16.569}, "sites": [["Y", "4e", 0, 0, 0.2524], ["Y", "8g", 0, 0.5, 0.1069], ["Ag", "2a", 0, 0, 0], ["Al", "2b", 0, 0, 0.5]], "relaxed_in": "r²SCAN", "starting_structure": "a calculated one from the Alexandria database"}, "ground_state": {"method": "r²SCAN", "program": "dft", "energy_above_hull_meV_per_atom": 44, "magnetic_order": "antiferromagnetic"}, "notes_on_the_results": {"notes": ["The anisotropy is not settled, since the spins' response to spin–orbit coupling could not be solved.", "The remaining notes are on the crystal's structure and ground state.", "DFT often gives a metal weak moments that the real one lacks, so this one's may not be real."]}, "run_times": {"this_calculation": ["r²SCAN single point with force-theorem magnetic anisotropy, stopped by an error, 2 runs (16 atoms, 147 k-points, spin-polarised): 79 s to 3.2 min each on 16 vCPUs (AMD EPYC)."]}}